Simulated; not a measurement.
{"formula": "TaNbCo6", "space_group": "Pmm2", "property": "magnetocrystalline anisotropy and orbital moments", "method": {"name": "r²SCAN with spin–orbit coupling, in the projected form, by second variation, summed by tetrahedra, without the spins' canting", "program": "dft", "known_error": "On 20 ferromagnetic metals in our tests, given their measured structures and orders, it had the measured easy direction for 16 and the anisotropy constant within a factor of two for 10, but another order can reverse its sign. r²SCAN has no unique form for spins that can tilt. On 60 random magnets with small cells, in the DFT code but with smearing, older PAW data and coarser k-meshes, the spin–orbit part in its multicollinear form, which we trust less, differed from the projected form's by a median of 21%, and had the other sign for 6."}, "notes": ["With so heavy an element, second variation can be a third off a self-consistent result.", "The anisotropy is for 0 K, and includes the dipolar energy. We haven't tested the orbital moments against measurements.", "The remaining notes are on the crystal's structure and ground state.", "r²SCAN puts the magnetic metals Cr, Fe and Co too low in energy beside many of their compounds, so one that has been made can seem unstable, most of all where that element is among its competing phases.", "r²SCAN can give a metal moments that are too large, or that the real one lacks, and can choose the wrong order."], "values": {"anisotropy_constant_MJ_per_m3": 1.45, "anisotropy_energy_meV_per_magnetic_atom": 0.15, "easy_axis": "a", "hard_axis": "c", "direction_is_clear_of_the_k_point_error": true, "orbital_moments_μB": {"spins along a": {"Ta": -0.004, "Nb": 0.002, "Co1": 0.088, "Co2": 0.07, "Co3": 0.077, "Co4": 0.073}, "spins along b": {"Ta": -0.005, "Nb": -0.003, "Co1": 0.045, "Co2": 0.066, "Co3": 0.08, "Co4": 0.085}}}, "structure": {"cell": {"a": 4.193, "b": 5.04, "c": 4.702}, "sites": [["Ta", "1a", 0, 0, 0], ["Nb", "1d", 0.5, 0.5, 0.2365], ["Co", "1b", 0, 0.5, 0.9257], ["Co", "1c", 0.5, 0, 0.3099], ["Co", "2g", 0, 0.2601, 0.4748], ["Co", "2h", 0.5, 0.2382, 0.7631]], "relaxed_in": "r²SCAN", "starting_structure": "a calculated one from the Open Quantum Materials Database"}, "ground_state": {"method": "r²SCAN", "program": "dft", "energy_above_hull_meV_per_atom": 37, "magnetic_order": "antiferromagnetic"}, "notes_on_the_results": {"notes": ["In the calculated order, spins are parallel out to 2.64 Å, and opposed in all of the Co2–Co4 pairs at 2.84 Å and in all of the Co1–Co3 pairs at 2.85 Å. An element's sites are numbered as they come in the structure. The real crystal's pattern can be another.", "Spin–orbit coupling is added to the collinear state by second variation. In r²SCAN the spin moments within atomic spheres are Ta ±0.08, Nb ±0.10, Co1 ±1.34, Co2 ±1.33, Co3 ±1.69, Co4 ±1.68 μB.", "The easiest direction is a. Spins along b cost 0.150 meV per magnetic atom more, and along c, the hardest, 0.182. The barrier between the first two is K = 1.45 MJ/m³, to within about 0.09 from the k-points and how they are summed.", "In meV per magnetic atom, the energy along b less that along a is made of +0.130 from spin–orbit coupling in second variation with smearing, +0.018 from removing the smearing and +0.002 from the dipolar fields between the atoms (without a sample's shape). Half the change in each element's spin–orbit energy is Ta +0.045, Nb +0.012, Co +0.063. That splits what two elements cause together equally between them, and would add up to the first part if second order were exact.", "Orbital moments are means over a site's atoms, projected on orthogonalised (Löwdin) atomic orbitals, in second variation, and positive where parallel to the atom's spin.", "The dipolar part is summed over the spin density of the run without spin–orbit coupling. It leaves out each atom's field on itself, taking an atom to be all the points that lie nearest to it.", "In its projected form, r²SCAN sees the spin density only along the direction that is being tested, so a tilt of the spins away from that direction has no exchange field. Symmetry lets the spins cant when they lie along some of these directions. The projected form leaves out the energy of that canting, which can exceed the whole anisotropy, and reverse its sign.", "The finest k-mesh has 5,832 points. The directions' energies are summed on it by tetrahedra, which have no smearing but converge more slowly with the k-mesh. The density, the spin and orbital moments and the elements' shares have a Gaussian smearing of 0.1 eV. The PAW data and the cutoff, of 561 eV, are the defaults of the DFT code."]}, "run_times": {"this_property": ["r²SCAN single point (16 atoms, 216 k-points, spin-polarised): 65 s on 8 vCPUs (Intel Xeon).", "NumPy and SciPy, dipolar sum over the spin density: 8 s on 8 vCPUs (Intel Xeon).", "r²SCAN single point with force-theorem magnetic anisotropy, continued from the converged state, 2 runs (16 atoms, 216 k-points, spin-polarised): 23 min (1,728-point k-mesh for the non-self-consistent bands) and 51 min (5,832-point k-mesh for the non-self-consistent bands) on 8 vCPUs (Intel Xeon).", "Together these used 10 vCPU-hours."]}}